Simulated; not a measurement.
{"formula": "CaAl2O4", "space_group": "Pnma", "property": "Seebeck coefficient against doping and temperature", "of": {"carriers": "electrons"}, "method": {"name": "Boltzmann equation at a constant relaxation time, on r²SCAN's bands with spin–orbit coupling", "program": "The DFT code and BoltzTraP2 26.3.1", "known_error": "In our only tests with gaps over 1 eV in r²SCAN, on three oxides and TiCoSb, whose gaps reach 2.2 eV, it fell short of all 14 measured coefficients, typically by a third. Our checks add no k-points between the lines that a note describes, so a value can occasionally be off by several times what they show, above all where many bands cross near an edge, as in a supercell."}, "notes": ["Each mass is that of one parabolic band with as many electrons and the same conductivity or Seebeck coefficient.", "The values without an axis are for grains of all orientations side by side.", "While one sign of carrier conducts, the coefficient depends on how the relaxation time changes with energy, and not on its length. The second set of values has scattering in proportion to the density of states, which in doped crystals missed measurements by more, nearly always falling short, and sometimes had the wrong sign.", "The highest power factor is sought among the dopings of 10¹⁷ to 10²¹ per cm³ that give the coefficient the carriers' own sign, and leave the Fermi level within 0.5 eV of the gap.", "Doping only moves the Fermi level in the static crystal's bands, which is crude at 10²¹ per cm³. Phonon drag and polarons are left out, and whether the crystal can be so doped or so heated isn't calculated.", "The remaining notes are on the crystal's structure and ground state.", "The measured crystal that matches it was made under high pressure, and may be only metastable at normal pressure.", "A real form can lie above another if it is made at high pressure or temperature. DFT can also misrank two forms, as r²SCAN puts rutile above anatase, and hcp Co above bcc.", "The gap in r²SCAN is typically 20 to 30% too narrow, by our tests."], "caution": "The crystal's structure or ground state is in some doubt; see the notes after the results.", "structure": {"cell": {"a": 8.907, "b": 2.867, "c": 10.314}, "sites": [["Ca", "4c", 0.2421, 0.25, 0.1559], ["Al", "4c", 0.0617, 0.25, 0.3891], ["Al", "4c", 0.0814, 0.25, 0.8973], ["O", "4c", 0.0774, 0.25, 0.5719], ["O", "4c", 0.2968, 0.25, 0.8466], ["O", "4c", 0.3857, 0.25, 0.5196], ["O", "4c", 0.4738, 0.25, 0.2845]], "relaxed_in": "r²SCAN", "starting_structure": "a measured one from the Crystallography Open Database"}, "values": {"net_doping_per_cm3": [1e+18, 1e+19, 1e+20, 1e+21], "seebeck_coefficient_microvolt_per_K": {"300 K": [-507, -311, -134, -37], "600 K": [-600, -403, -213, -74], "900 K": [-658, -460, -266, -109]}, "seebeck_coefficient_with_scattering_by_density_of_states_microvolt_per_K": {"300 K": [-459, -264, -96, -11], "600 K": [-547, -349, -162, -29], "900 K": [-598, -400, -207, -54]}, "seebeck_coefficient_by_axis_microvolt_per_K": {"a": {"300 K": [-503, -307, -130, -20], "600 K": [-588, -390, -198, -36], "900 K": [-630, -432, -236, -54]}, "b": {"300 K": [-508, -313, -136, -42], "600 K": [-606, -408, -219, -85], "900 K": [-668, -470, -278, -123]}, "c": {"300 K": [-504, -308, -131, -23], "600 K": [-591, -393, -202, -45], "900 K": [-637, -439, -244, -68]}}, "conductivity_over_relaxation_time_1e18_per_ohm_m_s": {"300 K": [0.031, 0.31, 3.0, 26], "600 K": [0.03, 0.3, 2.9, 25], "900 K": [0.028, 0.28, 2.8, 24]}, "conductivity_over_relaxation_time_by_axis_1e18_per_ohm_m_s": {"a": {"300 K": [0.013, 0.13, 1.2, 8.1], "600 K": [0.012, 0.12, 1.1, 7.2], "900 K": [0.01, 0.1, 0.96, 6.2]}, "b": {"300 K": [0.06, 0.6, 5.9, 57], "600 K": [0.059, 0.59, 5.9, 56], "900 K": [0.058, 0.58, 5.8, 56]}, "c": {"300 K": [0.02, 0.2, 1.9, 14], "600 K": [0.018, 0.18, 1.8, 12], "900 K": [0.016, 0.16, 1.6, 11]}}, "fermi_level_above_the_conduction_band_bottom_eV": {"300 K": [-0.09, -0.02, 0.06, 0.29], "600 K": [-0.23, -0.11, 0.03, 0.28], "900 K": [-0.4, -0.22, -0.03, 0.26]}, "conductivity_mass_in_electron_masses": {"300 K": [0.91, 0.91, 0.93, 1.1], "600 K": [0.95, 0.95, 0.97, 1.1], "900 K": [1.0, 1.0, 1.0, 1.2]}, "seebeck_mass_in_electron_masses": {"300 K": [1.1, 1.1, 1.1, 1.2], "600 K": [1.1, 1.1, 1.2, 1.3], "900 K": [1.2, 1.2, 1.2, 1.3]}, "highest_power_factor_over_relaxation_time_1e10_W_per_m_K2_s": {"300 K": 5.5, "600 K": 16, "900 K": 29}, "doping_at_that_power_factor_per_cm3": {"300 K": 1e+20, "600 K": 3e+20, "900 K": 7e+20}, "seebeck_coefficient_at_that_power_factor_microvolt_per_K": {"300 K": -127, "600 K": -132, "900 K": -125}, "gap_of_these_bands_eV": 5.47}, "ground_state": {"method": "r²SCAN", "program": "dft", "energy_above_hull_meV_per_atom": 32, "magnetic_order": "none"}, "notes_on_the_results": {"notes": ["The bands have a gap of 5.47 eV, against a gap of 5.47 eV without spin–orbit coupling.", "Within 0.3 eV of their bottom, the conduction bands have minima at Γ (one valley).", "The sums count the calculated bands' states within 1.2 eV of the band edges, with BoltzTraP2's limit on the Fermi function's argument (fd._FD_XMAX) set to 60. For the second set, our script finds the mean squared velocity at each energy in bins of 0.005 meV, on up to eight randomly shifted k-meshes.", "BoltzTraP2 interpolated the bands from 361 k-points that symmetry leaves distinct, and misses further points near the edges by about 1 meV. The crystal's lattice planes lie up to 10.3 Å apart, so each k-point near a band edge was put on a line of 12 across the zone, at right angles to those planes. As a check, the sums were repeated with lines of half as many, and with a Fourier series that is smoother from one line to the next, each time with other random shifts. That changes the given tables of Seebeck coefficients and conductivities by 4% or less, with a coefficient's size taken as at least 86 μV/K and at most 500.", "The remaining notes are on the crystal's structure and ground state.", "The crystal lies 32 meV per atom above another structure of this formula, one from the Materials Project in space group P2_1/m."]}, "run_times": {"this_property": ["r²SCAN+SOC single point with band energies, 4 runs (28 atoms, 40 k-points): from 32 s (bands at 40 k-points) to 3.5 min (bands at 204 k-points) on 16 vCPUs, summing to 5.8 min.", "BoltzTraP2, band interpolation and Boltzmann transport, 3 runs (28 atoms, 23 bands): from 45 s (262 irreducible k-points) to 54 s (361 irreducible k-points) on 4 vCPUs (Intel Xeon), summing to 2.5 min.", "BoltzTraP2, band interpolation and search for valleys (28 atoms, 23 bands, 163 irreducible k-points): 2 s on 4 vCPUs (AMD EPYC).", "Together these used 1.7 vCPU-hours."]}}